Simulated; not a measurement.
{"formula": "Hf5TiIn2", "space_group": "I4/mmm", "property": "orbital make-up of the electronic states", "method": {"name": "r²SCAN, with Löwdin's projections of the states", "program": "our DFT code", "known_error": "In our tests on 61 crystals, our DFT code and VASP agreed within 0.05 eV on a centre and 1 point on a share nine times in ten, but another choice of orbitals often changes a share by 10 to 60% of itself, and typically moves a centre by 0.1 eV, or by 0.3 for an early metal's d and 0.7 for a metal's p."}, "notes": ["Our DFT code projects the states on free atoms' orbitals, made orthogonal by Löwdin's method, and our own script averages over energy, so counts and shares are approximate.", "A shell's centre is the mean energy of the middle 80% of its filled states, over all its element's atoms, and its marks are the means around their 10% and 90% points. Its count includes its share of the bonds, so a formally empty shell has one too.", "Energies are from the Fermi level, and states are counted down to −17 eV. A shell may have gaps between its marks, so its centre is a mean and needn't be a level. Weight in a distant band can pull a mark far out, and the centre too.", "Densities of states are of both spins, and are converged to about 5%, except beside narrow peaks and in dips. Those at the Fermi level are averaged over about 0.1 eV, so beside a steep edge they take in its tail.", "The rest of the states lies in shells that aren't named, such as most elements' outer s, or in no orbital, as between the atoms. Most metals' empty p shells aren't projected on, so their neighbours' counts and shares take in part of that weight.", "These states are calculated without spin–orbit coupling, which would split Hf 5d and In 5p."], "structure": {"cell": {"a": 4.346, "c": 18.174}, "sites": [["Hf", "2a", 0, 0, 0], ["Hf", "8g", 0, 0.5, 0.1203], ["Ti", "2b", 0, 0, 0.5], ["In", "4e", 0, 0, 0.2502]], "relaxed_in": "r²SCAN", "starting_structure": "a calculated one from the Alexandria database"}, "values": {"filled_shells": {"Hf 5d": {"electrons_per_atom": 3.1, "centre_eV": -1.6, "lower_mark_eV": -3.7, "upper_mark_eV": -0.3}, "Ti 3d": {"electrons_per_atom": 2.7, "centre_eV": -1.29, "lower_mark_eV": -2.7, "upper_mark_eV": -0.3}, "In 5s": {"electrons_per_atom": 1.0, "centre_eV": -6.18, "lower_mark_eV": -8.8, "upper_mark_eV": -2.7}, "In 5p": {"electrons_per_atom": 2.3, "centre_eV": -3.04, "lower_mark_eV": -7.0, "upper_mark_eV": -0.6}}, "states_at_the_fermi_level_per_eV_per_atom": 0.81, "mean_states_per_eV_per_atom_in_ranges_from_the_fermi_level": {"−1.5 to 0 eV": 0.97, "−0.3 to 0 eV": 0.95, "0 to 0.3 eV": 0.63, "0 to 1.5 eV": 0.9}, "shares_at_the_fermi_level_percent": {"Hf 5d": 65, "Ti 3d": 13, "In 5p": 10, "In 5s": 1, "the rest": 11}, "states_at_the_fermi_level_per_eV_per_atom_of_its_element": {"Hf 5d": 0.85, "Ti 3d": 0.82, "In 5s": 0.045, "In 5p": 0.31}}, "ground_state": {"method": "r²SCAN", "program": "our DFT code", "energy_above_hull_meV_per_atom": 45, "magnetic_order": "none"}, "repeats": [{"of": "the analysis of the shells", "report": ["Our own script projected VASP's r²SCAN states of our DFT code's structure on free atoms' orbitals, made orthogonal by Löwdin's method, so counts and shares are approximate.", "Filled states per atom, of the shells that this analysis covers, with their centre, and in brackets their mean energies around the 10% and the 90% mark: Hf 5d, 3.1 electrons at −1.59 eV (−3.72 to −0.30); Ti 3d, 2.7 electrons at −1.28 eV (−2.66 to −0.26); In 5s, 1.0 electrons at −6.18 eV (−8.82 to −2.62); In 5p, 2.3 electrons at −3.06 eV (−7.08 to −0.63).", "Energies are from the Fermi level, and states are counted down to −17 eV. A shell may have gaps between its marks, and a little weight in a distant band can pull either one far out."]}, {"of": "the analysis of the Fermi level", "report": ["Our own script projected VASP's r²SCAN states of our DFT code's structure on free atoms' orbitals, made orthogonal by Löwdin's method, so counts and shares are approximate.", "States at the Fermi level, per eV and per atom of each element: Hf 5d 0.897, Ti 3d 0.871, In 5s 0.048 and In 5p 0.321. So the states there are 66% Hf 5d, 13% Ti 3d, 1% In 5s, 9% In 5p and 11% in other orbitals.", "All the states, of both spins, per eV and atom: 0.855 at the Fermi level. Below it they average 0.959 over 0.3 eV and 0.975 over 1.5 eV, and above it 0.629 and 0.901.", "Within 1.5 eV of the Fermi level, and averaged over about 0.1 eV, that density is highest (1.19) at +1.10 eV. It is lowest (0.58) at +0.30 eV."]}], "notes_on_the_results": {"notes": ["Within 1.5 eV of the Fermi level the density of states, per eV and atom and averaged over about 0.1 eV, is highest (1.19) at +1.10 eV. Within 1.5 eV of the Fermi level it is lowest (0.59) at +0.30 eV."]}, "run_times": {"this_property": ["Our DFT code, r²SCAN single point with density of states (8 atoms, 9×9×9 k-mesh, 16×16×16 k-mesh for the density of states): 55 s on 16 vCPUs (Intel Xeon)."]}}